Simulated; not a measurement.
{"formula": "CaLaCu2Ge4", "space_group": "Amm2", "property": "electric field gradients and quadrupole couplings", "method": {"name": "r²SCAN", "program": "dft", "known_error": "In our tests on 74 crystals, 83 quadrupole couplings of various elements lay typically 10% from the measured ones, and within 25% four times in five, though small ones can be far off."}, "notes": ["The gradients are for atoms at rest. Vzz is the tensor's principal value of largest size. A coupling is the size of eQVzz/h, for the isotope's tabulated quadrupole moment Q (Stone, IAEA, INDC(NDS)-0833, 2021). A site's number counts its element's sites in the structure's order."], "caution": "Some of these results are doubtful; see the notes after them.", "values": {"sites": {"Ca": {"Vzz_1e21_V_per_m2": -0.73, "asymmetry": 0.26, "isotope": "43Ca", "quadrupole_coupling_size_MHz": 0.717, "highest_NQR_line_MHz": 0.153}, "La": {"Vzz_1e21_V_per_m2": -5.32, "asymmetry": 0.51, "isotope": "139La", "quadrupole_coupling_size_MHz": 26.5, "highest_NQR_line_MHz": 5.52}, "Cu1": {"Vzz_1e21_V_per_m2": -0.5, "asymmetry": 0.7, "Vzz_axis": "along c (towards a neighbouring Ge)", "isotope": "63Cu", "quadrupole_coupling_size_MHz": 2.64, "highest_NQR_line_MHz": 1.42}, "Cu2": {"Vzz_1e21_V_per_m2": -1.3, "asymmetry": 0.54, "Vzz_axis": "along c (towards a neighbouring Ge)", "isotope": "63Cu", "quadrupole_coupling_size_MHz": 6.92, "highest_NQR_line_MHz": 3.63}, "Ge1": {"Vzz_1e21_V_per_m2": -13.1, "asymmetry": 0.58, "isotope": "73Ge", "quadrupole_coupling_size_MHz": 62.1, "highest_NQR_line_MHz": 10.1}, "Ge2": {"Vzz_1e21_V_per_m2": 7.16, "asymmetry": 0.67, "isotope": "73Ge", "quadrupole_coupling_size_MHz": 33.9, "highest_NQR_line_MHz": 5.45}, "Ge3": {"Vzz_1e21_V_per_m2": 9.1, "asymmetry": 0.16, "isotope": "73Ge", "quadrupole_coupling_size_MHz": 43.1, "highest_NQR_line_MHz": 7.17}, "Ge4": {"Vzz_1e21_V_per_m2": -12.9, "asymmetry": 0.27, "isotope": "73Ge", "quadrupole_coupling_size_MHz": 61.4, "highest_NQR_line_MHz": 10.2}}}, "structure": {"cell": {"a": 4.154, "b": 4.336, "c": 17.457}, "sites": [["Ca", "2a", 0, 0, 0], ["La", "2b", 0.5, 0, 0.2105], ["Cu", "2a", 0, 0, 0.7814], ["Cu", "2b", 0.5, 0, 0.4291], ["Ge", "2a", 0, 0, 0.3551], ["Ge", "2a", 0, 0, 0.6446], ["Ge", "2b", 0.5, 0, 0.5647], ["Ge", "2b", 0.5, 0, 0.8575]], "relaxed_in": "r²SCAN", "starting_structure": "a calculated one from the Open Quantum Materials Database"}, "ground_state": {"method": "r²SCAN", "program": "dft", "energy_above_hull_meV_per_atom": 28, "magnetic_order": "none"}, "notes_on_the_results": {"notes": ["At Cu1, a coarser mesh of k-points changes the gradient by 13%.", "At Cu2, a coarser mesh of k-points changes the gradient by 7%.", "By Löwdin's projections, Cu1's d orbitals hold 9.68 electrons, and dxy + dx²−y² − (dxz + dyz)/2 − dz² is −0.01, with z along the axis of Vzz; Cu2's d orbitals hold 9.69 electrons, and dxy + dx²−y² − (dxz + dyz)/2 − dz² is 0.00, with z along the axis of Vzz. These counts move charge from anions to cations, so they compare only between sites with like neighbours, and to about 0.03 electron. A positive imbalance makes Vzz more positive, but uneven p orbitals, which aren't counted, often outweigh it.", "At Ca, La, Ge1, Ge2, Ge3 and Ge4, a coarser mesh of k-points may change the gradient by up to a quarter, or by 0.04 × 10²¹ V/m² where it is small."]}, "run_times": {"this_property": ["r²SCAN single point with electric field gradients, 2 runs (8 atoms): 30 s (1,200 k-points) and 46 s (2,560 k-points) on 16 vCPUs (AMD EPYC).", "r²SCAN single point (8 atoms, 540 k-points): 67 s on 4 vCPUs (AMD EPYC).", "Together these used 25 vCPU-minutes."]}}